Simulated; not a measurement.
{"formula": "Rb2FeSe2", "space_group": "Ibam", "property": "effective masses", "method": {"name": "r²SCAN+rVV10 without spin–orbit coupling or phonons, as the bare bands' conductivity masses, averaged over each edge's carriers at 300 K", "program": "The DFT code and BoltzTraP2 26.3.1"}, "notes": ["A carrier's mass is the harmonic mean over directions.", "The distance to the next band is the least at one k-point, among the states within 0.1 eV of the edge.", "The moments are held in their order, which a real crystal may have lost at 300 K. Another order, even of nearly the same energy, can halve or double a heavy mass.", "Values are capped at 50 mₑ. A heavier mass is only rough, and the interpolation's noise can make it far too light.", "The remaining notes are on the crystal's structure and ground state.", "Without a U, the gap in r²SCAN+rVV10 of a compound with moments on an open d shell can be several times too narrow.", "r²SCAN+rVV10 can choose the wrong magnetic order, or give one to a crystal that really has none.", "r²SCAN puts the magnetic metals Cr, Fe and Co too low in energy beside many of their compounds, so this crystal's energy above the hull may be too high."], "caution": "Some of these results are doubtful; see the notes after them.", "structure": {"cell": {"a": 7.233, "b": 13.647, "c": 6.299}, "sites": [["Rb", "8j", 0.1638, 0.353, 0], ["Fe", "4a", 0, 0, 0.25], ["Se", "8j", 0.1842, 0.1002, 0]], "relaxed_in": "r²SCAN+rVV10", "starting_structure": "a calculated one from the Alexandria database"}, "values": {"electron_mass_mₑ": 6.7, "electron_masses_by_direction_mₑ": {"along c": 2.4, "along a": 44, "along b": "over 50"}, "electron_density_of_states_mass_mₑ": 6.1, "effective_density_of_conduction_states_at_300_K_per_cm3": 3.8e+20, "distance_to_the_next_conduction_band_of_its_spin_eV": 0.0, "hole_mass_mₑ": 31, "hole_masses_by_direction_mₑ": {"along c": 14, "along a": 39, "along b": "over 50"}, "hole_density_of_states_mass_mₑ": 16, "effective_density_of_valence_states_at_300_K_per_cm3": 1.7e+21, "distance_to_the_next_valence_band_of_its_spin_eV": 0.0}, "ground_state": {"method": "r²SCAN+rVV10", "program": "dft", "energy_above_hull_meV_per_atom": 17, "magnetic_order": "antiferromagnetic"}, "notes_on_the_results": {"notes": ["Electrons: 2.38 mₑ along c, 44.3 along a and 430 along b, with a harmonic mean of 6.73. Their density-of-states mass, with all bands and valleys, is 6.10 mₑ. At the edge's own wavevector, the next band of its spin lies 0.08 eV higher. Among the states within 0.1 eV of the edge, that vertical distance falls to zero.", "Holes: 14.2 mₑ along c, 38.9 along a and over 3100 along b, with a harmonic mean of 31.1. Their density-of-states mass, with all bands and valleys, is 16.4 mₑ. At the edge's own wavevector, the next band of its spin lies 0.07 eV lower. Among the states within 0.1 eV of the edge, that vertical distance falls to zero.", "The gap of these bands, 1.23 eV, is well under HSE06's, 2.85, but HSE06 can overstate the gaps of such compounds, so either may be the nearer.", "The magnetic cell is twice as large as the crystal's primitive cell. That folds the bands, so the next band can be the same one, brought from another wavevector."], "on_the_method": {"known_error": "We have no test on magnets or on bands as narrow as its electrons' and holes', whose masses depend strongly on the functional, and whose real carriers often hop as small polarons."}}, "run_times": {"this_property": ["r²SCAN+rVV10 single point with band energies, 7 runs (20 atoms, 64 k-points, spin-polarised): from 23 s (bands at 1 k-point) to 3.1 min (bands at 320 k-points) on 16 vCPUs (Intel Xeon), summing to 12 min.", "BoltzTraP2, band interpolation and Boltzmann transport (20 atoms, 16 bands, 472 irreducible k-points): 10 s on 4 vCPUs (Intel Xeon).", "Together these used 3.2 vCPU-hours."]}}